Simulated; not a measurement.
{"formula": "HoPt2", "space_group": "Fd-3m", "property": "relaxed structure and ground state", "method": {"name": "BLYP", "program": "our DFT code", "in_general": "The crystal is relaxed with density functional theory in our DFT code, a plane-wave PAW code, using BLYP, a GGA functional, with spin. DFT starts from a learned potential's guess (PET-MAD or PET-OMat) where that lies near the starting structure, and from the starting structure too where the guess goes far. A few collinear magnetic orders are tried wherever a moment survives, and the relaxation keeps the starting symmetry unless such an order lowers it. All this is at 0 K, for perfectly ordered crystals, without zero-point energy, spin–orbit coupling, a Hubbard U or long-range dispersion forces.", "caveats": ["Holding 4f in the core can leave false steps in formation energy against La and Lu, which keep it in the valence. We haven't measured them in BLYP. A frozen 4f shell overstates the lanthanides' contraction. In our r²SCAN tests against measured cells, insulators' volumes were typically 2% too large with Pr or Nd and 1 to 2% too small with Dy to Tm, against 0.5% too large with Y, La or Lu.", "Our PAW files hold the 4f electrons of Ho in the core, as those of a trivalent ion, so its 4f moments and levels are left out unless a method treats that shell by name."]}, "notes": ["Ho is calculated as trivalent, with its 4f electrons held in the core, so their moment and levels are left out. Its PAW file is pslibrary's, regenerated by Quantum ESPRESSO 7.5's atomic code with an added f projector that was set by agreement with VASP.", "Holding 4f in the core can leave false steps in formation energy against La and Lu, which keep it in the valence. We haven't measured them in BLYP. A frozen 4f shell overstates the lanthanides' contraction. In our r²SCAN tests against measured cells, insulators' volumes were typically 2% too large with Pr or Nd and 1 to 2% too small with Dy to Tm, against 0.5% too large with Y, La or Lu."], "values": {"volume_Å3_per_atom": 19.79, "density_g_per_cm3": 15.53, "formation_energy_eV_per_atom": -1.139, "band_gap_eV": 0.0, "magnetic_order_without_4f_moments": "none"}, "structure": {"origin_choice": 2, "cell": {"a": 7.802}, "sites": [["Ho", "8a", 0.125, 0.125, 0.125], ["Pt", "16d", 0.5, 0.5, 0.5]], "relaxed_in": "BLYP", "starting_structure": "a measured one from the Crystallography Open Database", "before_relaxation": {"space_group": "Fd-3m", "origin_choice": 2, "cell": {"a": 7.586}, "sites": [["Ho", "8a", 0.125, 0.125, 0.125], ["Pt", "16d", 0.5, 0.5, 0.5]]}}, "measured": ["Measured at an unlisted temperature: a = 7.586 Å (Transactions of the Metallurgical Society of AIME 236, 1509, 1966; COD 1537883). The relaxed volume is 8.8% larger."], "notes_on_the_results": {"notes": ["Relaxed HoPt₂: space group Fd-3m, 6 atoms in the primitive cell, 19.79 Å³ per atom, 15.53 g/cm³", "Neighbours: Ho has 12 Pt at 3.23 Å and 4 Ho at 3.38 Å. Pt has 6 Pt at 2.76 Å and 6 Ho at 3.23 Å [icosahedron].", "Formation energy: −1.139 eV per atom, from hcp Ho (space group P6_3/mmc) and fcc Pt (space group Fm-3m).", "Magnetism: no moments. No lower state came from starting with parallel spins. Ho's 4f moment is left out, since its 4f electrons are held in the core.", "Band gap (BLYP): none, so it is a metal. The density of states at the Fermi level, averaged over about 0.1 eV, is 0.61 per eV per atom."]}, "run_times": {"this_calculation": ["The learned potential PET-OMat, first guess at the structure, which DFT may not use (6 atoms): 7 s on 4 vCPUs (AMD EPYC).", "Our DFT code, BLYP single point, 5 runs (6 atoms): from 3 s (7×7×7 k-mesh, light settings) to 8 s (7×7×7 k-mesh, spin-polarised, light settings) on 4 vCPUs (Intel Xeon), summing to 25 s.", "Our DFT code, BLYP relaxation (6 atoms, 7×7×7 k-mesh, 5 steps): 15 s on 4 vCPUs (Intel Xeon).", "Our DFT code, BLYP single point with band energies (6 atoms, 7×7×7 k-mesh, bands at 72 k-points): 7 s on 4 vCPUs (Intel Xeon).", "Together these used 3.6 vCPU-minutes."]}}